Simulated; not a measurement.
{"what": "The passage of one K atom through monolayer 1H-MoS₂ with O in place of one S of the upper face.", "series": ["Metals through monolayer 1H-MoS₂ with O in place of one S of the upper face (the metal changes)", "K through openings in monolayer 1H-MoS₂ (the opening changes)", "K through sheets with O in place of one chalcogen of the upper face (the sheet changes)"], "method": "Plane-wave PAW DFT in our DFT code, with a smooth cutoff about 540 eV, Gaussian smearing of 0.01 eV, a dipole correction and a search for lower electronic states at each minimum and top. Structures, and every value that names no other method, are from r²SCAN+rVV10 on Γ alone, at its own lattice constant. The values of HSE06+rVV10, rev-vdW-DF2, RPBE are single points at those structures, and not their own minima or saddles. HSE06's rVV10 has our DFT code's own fitted damping. RPBE has no dispersion. Each value under energies includes the change that r²SCAN+rVV10 gave on a Γ-centred 3×3 k-mesh. The periodic cell is neutral, with one guest, and the sheet free-standing, with no substrate, metal film or field. Energies are static, with no zero-point or thermal terms, and with collinear spin and no spin–orbit coupling.", "search": "The learned potential PET-MAD-S 1.6 proposed the structures: it dropped the atom on up to ten spots of each face (or of one, where they're alike) and put it at 16 random places in the sheet, all within 2.4 Å of the defect's middle, and relaxed 13 ways through, of which 3 had their minima relaxed in DFT. The minima and tops given here were then relaxed in r²SCAN+rVV10, with every atom free and the cell fixed, the tops by a climbing elastic band. The atom was also dropped into the widest channel in r²SCAN+rVV10 itself. The path is the lowest over all those hops, which may be joined through copies by symmetry. Hops that looked far lower than the highest weren't climbed. No path was tried on which the atom stays behind in place of one of the sheet's, so a lower route may exist. The landings and the path were chosen on the coarser k-mesh. In choosing the deepest minimum, one more within 0.15 eV of the lowest was also compared on the finer one.", "lab_check": "The barriers are unchecked, as we found no measured one for a metal's passage through a known opening. Against related measurements, mostly on supported sheets or bulk crystals, r²SCAN+rVV10 missed two of our marks. Taking a top under the free atom's energy plus 0.3 eV as passable, it gave 4 of 5 reported outcomes (3 of them inferred with DFT's help), but not the only one that was blocked, Au at bilayer silica. For K on graphene it gave a binding 46% (0.46 eV) stronger, and a height just over 7% lower, than those on graphite, against marks of 25% and 7%. It met our marks on 6 bond lengths in graphene's holes (1.2% off on average; 4 are EXAFS fits of N-doped carbon powders) and on adatoms' sites and magnetism (5 of 6 right, but not Co's site).", "known_errors": "The search can miss a lower path or minimum. A second one, with other random starts and twice the effort, moved 5 of 58 random cases' barriers by over 0.1 eV: one down by 0.4 eV (53%), and four up by 8 to 14%. Another learned potential led DFT to a barrier over 0.1 eV lower in 2 of 27 (by 4 to 5%), and to such a deeper minimum in 1 of 28 (by 7% of its binding). Cells about twice as large moved 10 barriers by 0.05 eV on average (1.5% of their mean, but 45% of the smallest), and their binding energies by up to 7%, though the cases that depend most on the k-mesh weren't among them. In 4 cases VASP, on the same structures, differed by up to 0.02 eV in the barrier (at most 8%) and up to 0.13 eV in the binding energy (29% of that one).", "definitions": "A minimum counts if the guest has pulled none of the sheet's atoms from its place and lies within 3.2 Å of the defect's axis, or else only where no other was found. A landing is the lowest such one that an atom dropped from that side relaxed into, which can lie within the sheet, or at which the proposed paths stopped at over 2.1 Å from the middle on that side, if the way from there has the same top. A barrier is the path's top over that landing, so it leaves out the energy to get away again afterwards. The binding energy is the free atom's and the empty sheet's, less that of the deepest minimum that counts, which needn't lie on the path. A height is over the sheet's middle plane, as that lies about the atom. The solid metal is bcc K.", "empty_sheet": {"cell": "Mo27S53O1", "unstrained_lattice_constant_A": 3.172, "faces_are_alike": false, "widest_straight_channel_radius_to_the_nuclei_A": 1.78, "cell_moment_muB": {"r²SCAN+rVV10": 0.0, "HSE06+rVV10": 0.0, "rev-vdW-DF2": 0.0, "RPBE": 0.0}, "highest_filled_and_lowest_empty_level_from_the_upper_vacuum_eV": {"r²SCAN+rVV10": [-6.13, -4.46], "HSE06+rVV10": [-6.46, -4.34]}, "about": "This is the lowest form that was found from starts near the plain cut. One whose atoms have hopped to other sites could be lower.", "largest_move_as_the_opening_relaxed_A": 0.18}, "free_atom_moment_muB": {"r²SCAN+rVV10": 1.0, "HSE06+rVV10": 1.0, "rev-vdW-DF2": 1.0, "RPBE": 1.0}, "energies": {"barrier_from_above_eV": {"r²SCAN+rVV10": 10.25, "HSE06+rVV10": 9.7, "rev-vdW-DF2": 9.96, "RPBE": 10.42}, "barrier_from_below_eV": {"r²SCAN+rVV10": 9.79, "HSE06+rVV10": 9.26, "rev-vdW-DF2": 9.51, "RPBE": 10.06}, "binding_energy_eV": {"r²SCAN+rVV10": 2.41, "HSE06+rVV10": 2.37, "rev-vdW-DF2": 2.07, "RPBE": 1.6}, "top_over_the_free_atom_eV": {"r²SCAN+rVV10": 7.84, "HSE06+rVV10": 7.33, "rev-vdW-DF2": 7.89, "RPBE": 8.82}, "deepest_minimum_over_the_solid_metal_eV": {"r²SCAN+rVV10": -1.49}, "top_over_the_solid_metal_eV": {"r²SCAN+rVV10": 8.76}, "deepest_minimum_over_an_adatom_on_the_perfect_sheet_eV": {"r²SCAN+rVV10": -0.47, "HSE06+rVV10": -0.46, "rev-vdW-DF2": -0.45, "RPBE": -0.38}, "top_over_an_adatom_on_the_perfect_sheet_eV": {"r²SCAN+rVV10": 9.78, "HSE06+rVV10": 9.24, "rev-vdW-DF2": 9.5, "RPBE": 10.04}}, "agreement": {"barrier_from_above": "The 4 functionals span 0.72 eV (7% of r²SCAN+rVV10's value), and agree on the sign.", "binding_energy": "The 4 functionals span 0.81 eV (34% of r²SCAN+rVV10's value), and agree on the sign.", "top_over_the_free_atom": "The 4 functionals span 1.49 eV (19% of r²SCAN+rVV10's value), and agree on the sign."}, "rates": {"about": "log₁₀ of the passages a second of an atom at the upper landing, by Arrhenius's law with an assumed, and not calculated, attempt frequency of 10¹³ per second. It leaves out getting away on the far side, and the atom's leaving by easier ways.", "at_100_C": {"r²SCAN+rVV10": -125.4, "HSE06+rVV10": -118.0, "rev-vdW-DF2": -121.5, "RPBE": -127.7, "spread_in_decades": 9.7}, "at_400_C": {"r²SCAN+rVV10": -63.7, "HSE06+rVV10": -59.6, "rev-vdW-DF2": -61.6, "RPBE": -65.0, "spread_in_decades": 5.4}}, "landing_from_above": {"height_A": 3.53, "nearest_neighbours_A": {"O": [2.48]}, "guest_hirshfeld_moment_muB": 0.0, "guest_bader_charge_e": 0.91, "largest_move_of_a_sheet_atom_A": 0.03, "cell_moment_muB": {"r²SCAN+rVV10": 1.0, "HSE06+rVV10": 1.0, "rev-vdW-DF2": 1.0, "RPBE": 1.0}, "about_the_moments": "On the finer k-mesh r²SCAN+rVV10 gives the cell 0.56 μB, so these moments, and the splitting of any levels, come partly from the coarser one.", "highest_filled_and_lowest_empty_level_from_the_upper_vacuum_eV": {"r²SCAN+rVV10": [-3.71, -3.64], "HSE06+rVV10": [-3.82, -3.53]}}, "landing_from_below": {"height_A": -4.05, "nearest_neighbours_A": {"S": [3.09, 3.09, 3.13]}, "guest_hirshfeld_moment_muB": 0.0, "guest_bader_charge_e": 0.91, "largest_move_of_a_sheet_atom_A": 0.03, "cell_moment_muB": {"r²SCAN+rVV10": 1.0, "HSE06+rVV10": 1.0, "rev-vdW-DF2": 1.0, "RPBE": 1.0}, "about_the_moments": "On the finer k-mesh r²SCAN+rVV10 gives the cell 0.56 μB, so these moments, and the splitting of any levels, come partly from the coarser one.", "highest_filled_and_lowest_empty_level_from_the_upper_vacuum_eV": {"r²SCAN+rVV10": [-4.57, -4.49], "HSE06+rVV10": [-4.67, -4.38]}}, "top_of_the_path": {"height_A": -0.23, "nearest_neighbours_A": {"O": [2.23], "Mo": [2.3, 2.88, 2.9, 3.35, 3.35], "S": [2.6, 2.87, 2.87, 3.1, 3.1]}, "guest_hirshfeld_moment_muB": 0.04, "guest_bader_charge_e": 0.64, "sheet_bonds_opened": ["Mo–O from 2.06 to 4.23 Å", "Mo–S from 2.41 to 4.69 Å"], "sheet_bonds_made": ["Mo–S from 4.07 to 2.48 Å", "Mo–S from 4.02 to 2.47 Å"], "largest_move_of_a_sheet_atom_A": 1.71, "cell_moment_muB": {"r²SCAN+rVV10": 1.0, "HSE06+rVV10": 1.0, "rev-vdW-DF2": 1.0, "RPBE": 1.0}, "highest_filled_and_lowest_empty_level_from_the_upper_vacuum_eV": {"r²SCAN+rVV10": [-5.52, -5.12], "HSE06+rVV10": [-5.85, -4.92]}, "energy_of_bending_the_sheet_alone_eV": 7.74}, "path": {"about": "From above to below, in r²SCAN+rVV10, without the finer mesh. Energies count from the landing from above, and the images' include the smearing's entropy.", "steps": [{"minimum_eV": 0.0, "height_A": 3.53, "nearest_neighbours_A": {"O": [2.48]}}, {"hop": "climbed", "top_eV": 10.31, "images_height_A": [3.53, 3.19, 1.74, -0.23, -1.73, -3.22, -3.87, -4.09, -4.06], "images_eV": [0.0, 2.22, 8.07, 10.31, 9.12, 6.17, 3.78, 0.48, 0.48], "images_cell_moment_muB": [1.0, 1.0, 1.0, 1.0, 1.0, 1.0, 1.0, 1.0, 1.0]}, {"minimum_eV": 0.48, "height_A": -4.06, "nearest_neighbours_A": {"S": [3.08, 3.09, 3.15]}}, {"hop": "not climbed, as it looked far lower than the highest"}, {"minimum_eV": 0.45, "height_A": -4.05, "nearest_neighbours_A": {"S": [3.09, 3.09, 3.13]}}], "crosses_this_far_from_the_axis_A": 1.2, "higher_paths_tops_eV": [11.1, 11.92]}, "structures": {"about": "Cartesian positions in Å, from r²SCAN+rVV10, of the guest and of 24 of the sheet's atoms about its way.", "cell": [[14.276, 8.242, 0.0], [-14.276, 8.242, 0.0], [0.0, 0.0, 17.0]], "empty": ["Mo 3.16 -1.82 -0.02", "Mo 1.52 0.88 -0.08", "S 3.10 0.01 1.53", "S 3.17 0.01 -1.58", "S -4.75 2.74 1.57", "S -4.76 2.75 -1.55", "Mo -1.52 0.88 -0.08", "O 0.00 0.00 1.00", "S 0.00 0.00 -1.73", "Mo -3.17 3.65 0.00", "S -1.55 2.68 1.53", "S -1.60 2.74 -1.58", "Mo 0.00 3.64 -0.02", "S 1.55 2.68 1.53", "S 1.60 2.74 -1.58", "Mo -3.16 -1.82 -0.02", "S -1.54 -2.68 1.53", "S -1.57 -2.75 -1.58", "Mo 0.00 -1.75 -0.08", "S 1.54 -2.68 1.53", "S 1.57 -2.75 -1.58", "Mo -4.74 0.92 0.00", "S -3.10 0.01 1.53", "S -3.17 0.01 -1.58"], "landing_from_above": ["K -0.19 0.29 3.44", "Mo 3.16 -1.83 -0.03", "Mo 1.53 0.88 -0.10", "S 3.10 0.00 1.52", "S 3.18 0.01 -1.59", "S -4.75 2.74 1.57", "S -4.77 2.75 -1.54", "Mo -1.53 0.88 -0.10", "O 0.00 -0.01 0.98", "S 0.00 0.00 -1.74", "Mo -3.17 3.65 0.01", "S -1.55 2.68 1.52", "S -1.60 2.75 -1.58", "Mo 0.00 3.65 -0.03", "S 1.55 2.68 1.52", "S 1.60 2.75 -1.58", "Mo -3.16 -1.83 -0.03", "S -1.54 -2.68 1.52", "S -1.58 -2.76 -1.59", "Mo 0.00 -1.77 -0.10", "S 1.54 -2.68 1.52", "S 1.58 -2.76 -1.59", "Mo -4.75 0.92 0.01", "S -3.10 0.00 1.52", "S -3.18 0.01 -1.58"], "landing_from_below": ["K -1.75 1.01 -4.11", "Mo 3.15 -1.82 -0.03", "Mo 1.53 0.88 -0.08", "S 3.10 0.01 1.52", "S 3.18 0.01 -1.58", "S -4.75 2.74 1.56", "S -4.77 2.75 -1.55", "Mo -1.52 0.88 -0.08", "O 0.01 0.00 0.97", "S 0.02 -0.01 -1.74", "Mo -3.18 3.66 0.00", "S -1.56 2.68 1.51", "S -1.60 2.76 -1.57", "Mo 0.01 3.65 -0.02", "S 1.56 2.68 1.52", "S 1.60 2.75 -1.58", "Mo -3.15 -1.84 -0.02", "S -1.54 -2.69 1.52", "S -1.58 -2.76 -1.58", "Mo 0.00 -1.77 -0.08", "S 1.54 -2.69 1.52", "S 1.58 -2.76 -1.58", "Mo -4.76 0.93 0.00", "S -3.10 0.01 1.51", "S -3.19 0.00 -1.57"], "top_of_the_path": ["K -1.02 0.61 -0.32", "Mo 3.35 -1.94 -0.07", "Mo 1.86 0.66 -0.18", "S 3.32 -0.12 1.51", "S 3.50 -0.12 -1.67", "S -4.69 2.70 1.53", "S -4.71 2.72 -1.47", "Mo -2.99 1.74 0.00", "O 0.59 -0.32 0.91", "S 0.67 -0.38 -2.03", "Mo -3.19 4.16 0.04", "S -1.65 2.99 1.56", "S -1.71 3.09 -1.58", "Mo -0.02 3.79 -0.02", "S 1.49 2.53 1.43", "S 1.52 2.65 -1.58", "Mo -3.25 -1.87 -0.03", "S -1.45 -2.58 1.44", "S -1.54 -2.69 -1.60", "Mo 0.31 -1.96 -0.19", "S 1.74 -2.81 1.50", "S 1.83 -2.96 -1.67", "Mo -5.19 0.68 0.03", "S -3.39 -0.06 1.55", "S -3.51 -0.05 -1.58"]}, "run_times": ["relaxation with r²SCAN+rVV10 in our DFT code (3 atoms): 6 s on 8 vCPUs (AMD EPYC).", "starting structures, relaxed by the learned potential PET-MAD-S 1.6 (81 atoms): 47 s on 4 vCPUs (AMD EPYC).", "r²SCAN+rVV10 relaxations in our DFT code, with searches for lower electronic states, 14 runs (81 to 82 atoms): 110 to 1,521 s each on 16 vCPUs (AMD EPYC, Intel Xeon).", "a search for resting places and paths, by the learned potential PET-MAD-S 1.6 (82 atoms): 1,508 s on 8 vCPUs (AMD EPYC).", "r²SCAN+rVV10 climbing elastic band in our DFT code, with a search for lower electronic states at its top, 3 runs (82 atoms): 1,569 to 1,746 s each on 16 vCPUs (AMD EPYC).", "single points in our DFT code, with searches for lower electronic states, by r²SCAN+rVV10, rev-vdW-DF2, RPBE, 6 runs (1 to 82 atoms): 37 to 6,530 s each on 16 vCPUs (AMD EPYC, Intel Xeon, Intel Xeon 6975P-C).", "HSE06+rVV10 single point in our DFT code, started from r²SCAN+rVV10's, with searches for lower electronic states, 3 runs (82 atoms): 1,582 to 9,746 s each on 16 vCPUs (AMD EPYC, Intel Xeon).", "single points in our DFT code, with searches for lower electronic states, by r²SCAN+rVV10 (81 atoms): 440 s on 16 vCPUs (Intel Xeon).", "HSE06+rVV10 single point in our DFT code, started from r²SCAN+rVV10's, with searches for lower electronic states, 2 runs (1 to 81 atoms): 16 to 45 s each on one H200.", "r²SCAN+rVV10 relaxation of the solid metal in our DFT code (1 atoms): 11 s on 8 vCPUs (AMD EPYC)."]}